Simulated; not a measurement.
{"formula": "K3PuP2S8", "space_group": "P2_1/c", "property": "electric field gradients and quadrupole couplings", "method": {"name": "r²SCAN+rVV10", "program": "dft", "known_error": "In our tests on 74 crystals, none a known magnet or with a U, 83 quadrupole couplings lay typically 10% from the measured ones, but small ones can be far off, and in four salts with nearly degenerate d orbitals Fe's Mössbauer splittings were mostly 1.6 to 3 times too large."}, "notes": ["The gradients are for atoms at rest. Vzz is the tensor's principal value of largest size. A coupling is the size of eQVzz/h, for the isotope's tabulated quadrupole moment Q (Stone, IAEA, INDC(NDS)-0833, 2021). A site's number counts its element's sites in the structure's order.", "Spin–orbit coupling is left out, which can move the gradients at and beside Pu. In our tests it moved some heavy elements' by next to nothing, and Bi's in Bi₂Se₃ by over half.", "The gradients are those of the magnetic state, whose order, uneven filling of the orbitals or slight distortion can give a site a gradient or an asymmetry that the structure's symmetry forbids. Where it makes a site's atoms differ, the largest is given. An NQR line leaves out the hyperfine field of that order, which would split it.", "The remaining notes are on the crystal's structure and ground state.", "A partly filled 5f shell has several states in r²SCAN, and a calculation can end in one that is up to 0.1 eV per atom above the lowest, with another gap and another ranking of the magnetic orders.", "r²SCAN puts the filled 5f levels of plutonium too high and the empty ones too low, so the real gap may be much wider than r²SCAN's.", "With spin–orbit coupling a gap in r²SCAN+rVV10 is usually too narrow, so it needn't be nearer the real one than the gap without.", "r²SCAN+rVV10 can choose the wrong magnetic order, or give one to a crystal that really has none."], "caution": "Some of these results are doubtful; see the notes after them.", "values": {"sites": {"K1": {"Vzz_1e21_V_per_m2": 1.9, "asymmetry": 0.41, "Vzz_axis": "at 81° to its shortest bond (to S)", "isotope": "39K", "quadrupole_coupling_size_MHz": 2.77, "highest_NQR_line_MHz": 1.43}, "K2": {"Vzz_1e21_V_per_m2": -1.7, "asymmetry": 0.15, "Vzz_axis": "at 24° to its shortest bond (to S)", "isotope": "39K", "quadrupole_coupling_size_MHz": 2.48, "highest_NQR_line_MHz": 1.25}, "K3": {"Vzz_1e21_V_per_m2": 1.41, "asymmetry": 0.97, "Vzz_axis": "at 66° to its shortest bond (to S)", "isotope": "39K", "quadrupole_coupling_size_MHz": 2.06, "highest_NQR_line_MHz": 1.18}, "Pu": {"Vzz_1e21_V_per_m2": null}, "P1": {"Vzz_1e21_V_per_m2": 1.94, "asymmetry": 0.76}, "P2": {"Vzz_1e21_V_per_m2": -1.72, "asymmetry": 0.9}, "S1": {"Vzz_1e21_V_per_m2": 16.6, "asymmetry": 0.17, "isotope": "33S", "quadrupole_coupling_size_MHz": 27.8, "highest_NQR_line_MHz": 14.0}, "S2": {"Vzz_1e21_V_per_m2": 18.7, "asymmetry": 0.09, "isotope": "33S", "quadrupole_coupling_size_MHz": 31.4, "highest_NQR_line_MHz": 15.7}, "S3": {"Vzz_1e21_V_per_m2": 17.5, "asymmetry": 0.17, "isotope": "33S", "quadrupole_coupling_size_MHz": 29.4, "highest_NQR_line_MHz": 14.8}, "S4": {"Vzz_1e21_V_per_m2": 17.0, "asymmetry": 0.11, "isotope": "33S", "quadrupole_coupling_size_MHz": 28.5, "highest_NQR_line_MHz": 14.3}, "S5": {"Vzz_1e21_V_per_m2": 16.8, "asymmetry": 0.2, "isotope": "33S", "quadrupole_coupling_size_MHz": 28.2, "highest_NQR_line_MHz": 14.2}, "S6": {"Vzz_1e21_V_per_m2": 18.7, "asymmetry": 0.09, "isotope": "33S", "quadrupole_coupling_size_MHz": 31.3, "highest_NQR_line_MHz": 15.7}, "S7": {"Vzz_1e21_V_per_m2": 16.2, "asymmetry": 0.14, "isotope": "33S", "quadrupole_coupling_size_MHz": 27.2, "highest_NQR_line_MHz": 13.6}, "S8": {"Vzz_1e21_V_per_m2": 15.6, "asymmetry": 0.12, "isotope": "33S", "quadrupole_coupling_size_MHz": 26.2, "highest_NQR_line_MHz": 13.1}}}, "structure": {"cell": {"a": 8.9, "b": 17.02, "c": 9.368, "beta": 88.41}, "sites": [["K", "4e", 0.1066, 0.2084, 0.1363], ["K", "4e", 0.2296, 0.0251, 0.5186], ["K", "4e", 0.3925, 0.7023, 0.8627], ["Pu", "4e", 0.278, 0.5101, 0.4665], ["P", "4e", 0.0267, 0.6005, 0.723], ["P", "4e", 0.4905, 0.1058, 0.2468], ["S", "4e", 0.0387, 0.0192, 0.182], ["S", "4e", 0.0681, 0.6286, 0.9264], ["S", "4e", 0.1721, 0.6562, 0.5853], ["S", "4e", 0.1899, 0.1304, 0.8223], ["S", "4e", 0.2865, 0.6208, 0.2238], ["S", "4e", 0.3645, 0.174, 0.3764], ["S", "4e", 0.4533, 0.5144, 0.7469], ["S", "4e", 0.454, 0.1296, 0.0356]], "relaxed_in": "r²SCAN+rVV10", "starting_structure": "a measured one from the Crystallography Open Database"}, "ground_state": {"method": "r²SCAN+rVV10", "program": "dft", "energy_above_hull_meV_per_atom": 0, "magnetic_order": "antiferromagnetic", "kind_of_order_is_decided_in_this_method": false}, "notes_on_the_results": {"notes": ["In 10²¹ V/m², Vzz comes out as −19.9 (asymmetry 0.66) at Pu. That isn't given as a value, since the f shell may be partly filled, and this calculation can't be relied on for which of its orbitals are filled.", "Where the asymmetry is near 1, Vzz's sign and axis say little.", "The remaining notes are on the crystal's structure and ground state.", "The ground state's moments on plutonium are the spins alone, without the orbital moments that spin–orbit coupling brings. The real moments on plutonium, and their order, may be quite different, or they may vanish.", "The magnetic order is undecided, since the lowest states are too close to rank with confidence.", "The ground state's band edges weren't searched for again with spin–orbit coupling, so its gap with that may be too wide."]}, "run_times": {"this_property": ["r²SCAN+rVV10 single point with electric field gradients (56 atoms, 36 k-points, spin-polarised): 13 min on 16 vCPUs (Intel Xeon)."]}}